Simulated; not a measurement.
{"formula": "Sc6MgBi2", "space_group": "P-62m", "property": "optical response and colour of a metal", "method": {"name": "r²SCAN", "program": "dft", "known_error": "In our tests on 21 metals, its reflectance near 633 nm missed the measured one by 4 percentage points in the median, but by 19 to 28 in copper, TiN and AuAl₂, and in an earlier test by 38 in VN."}, "notes": ["The spectrum is that of independent particles, without local fields or spin–orbit coupling. The free electrons' damping isn't calculated, but taken as 0.1 eV. The transitions between bands are smeared by 0.1 eV, and their lifetimes, which would smooth peaks and dips, are left out.", "A reflectance is a flat surface's at normal incidence, and the colour is that of its mirror reflection in daylight. They and ε are means over polarisations. The film is free-standing and has that mean ε, and the sunlight is AM1.5G. The sphere is far smaller than the wavelength, and a value for a range is a mean over photon energy. The dip is the lowest clear local minimum from 390 to 750 nm, and its place is only rough.", "The lowest plasmon is taken as the first energy at which ε₁ rises through zero with an ε₂ under 2, or under 5 if that zero is sharp. The strongest peak of energy loss can lie far higher. Over 8 eV ε₁ often grazes zero, so the plasmon can be many eV wide, and another zero could have counted. Its energy hasn't been tested against measurement."], "structure": {"cell": {"a": 7.98, "c": 4.006}, "sites": [["Sc", "3f", 0.3942, 0, 0], ["Sc", "3g", 0.7356, 0, 0.5], ["Mg", "1a", 0, 0, 0], ["Bi", "2d", "1/3", "2/3", 0.5]], "relaxed_in": "r²SCAN", "starting_structure": "a calculated one from the Alexandria database"}, "values": {"unscreened_plasma_energy_of_free_electrons_eV": 2.03, "least_unscreened_plasma_energy_over_polarisations_eV": 1.63, "polarisation_of_plasmon_and_onset": "along c", "lowest_plasmon_eV": 13.56, "interband_onset_eV": null, "reflectance_percent": {"450 nm": 43, "550 nm": 38, "633 nm": 44, "650 nm": 46}, "permittivity_at_633_nm": {"ε1": 0.72, "ε2": 12}, "dip_in_reflectance": {"wavelength_nm": 520, "reflectance_percent": 38}, "interband_ε2": {"0.5 eV": 54, "0.75 eV": 26, "1 eV": 17, "1.25 eV": 19, "1.5 eV": 22, "2 eV": 11, "3 eV": 10, "5 eV": 11}, "colour_CIELAB": {"L*": 69, "a*": 5, "b*": -3, "C*": 6}, "sunlight_absorbed_by_an_opaque_piece_percent": 52, "daylight_through_a_10_nm_film_percent": 39, "width_of_hyperbolic_range_eV": 0.0, "absorption_of_a_small_sphere_in_water_um2_per_um3": {"400 to 700 nm": 18, "700 to 1350 nm": 6.5}, "mean_interband_ε2_from_800_to_2500_nm": 25}, "ground_state": {"method": "r²SCAN", "program": "dft", "energy_above_hull_meV_per_atom": 93, "magnetic_order": "none"}, "notes_on_the_results": {"notes": ["The free electrons' plasma energy is 2.03 eV (1.6 across c and 2.7 along c). The plasmon is given for light polarised along c, where the crystal conducts best. That polarisation's ε₁ first rises through zero at 1.02 eV, but with an ε₂ of 14 that is too damped to count as a plasmon. The lowest zero that is sharp, or has little loss, is the plasmon at 13.56 eV.", "Up to 8 eV, the mean ε₂ of the transitions between bands has a local peak of 22 at 1.5 eV. For light polarised along c, the ε₂ of the transitions between bands is already over 1 at 0.3 eV, the lowest energy that is looked at, so no onset is given. A clear window, in which it stays under 1 just above the plasmon, is looked for only where the plasmon lies under 5 eV.", "At 633 nm, depending on the polarisation, it reflects 46% across c and 39% along c, a contrast of 7 points.", "The absorption of a small sphere of it in water has no strong, clear peak between 0.5 and 5 eV, but rises to 48 μm² per μm³ by 5 eV. The sphere's plasmon needs ε₁ near −3.5 and a small ε₂.", "From 4.51 eV to 4.77 eV, ε₁ is negative for one polarisation and positive for another, and that is the widest of several such stretches. But to count as hyperbolic it has to be larger in size than ε₂ in both, and no such range is 0.05 eV wide. Within that stretch it comes nearest at 4.64 eV, where ε is 2.1 + 8.2i across c and −2.0 + 9.4i along c."]}, "run_times": {"this_property": ["r²SCAN single point with independent-particle optics (9 atoms, 396 k-points, 147 bands, k·p interpolation between the k-points): 2.1 min on 4 vCPUs (Intel Xeon)."]}}